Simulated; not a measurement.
{"material": "Ti₃AlC₂ on ZnO(0001)", "family": "contacts to zinc oxide and gallium oxide", "design": {"semiconductor": "ZnO", "face": "(0001)", "contact": "Ti3AlC2"}, "name": "Ti₃AlC₂ on ZnO(0001)", "semiconductor": "ZnO", "semiconductor_face": "(0001)", "contact": "Ti3AlC2", "contact_structure": "MAX phase", "contact_space_group": "P6_3/mmc", "spin": "none, so any magnetic order is left out", "terminating_element": null, "segregated_element": null, "method": "Periodic cells of alternating semiconductor and contact, each with two interfaces and its own orientation of the contact, which takes the strain. The learned potential PET-MAD chose each cell's endings and arrangement. Our DFT code then relaxed all but the semiconductor's middle in r²SCAN (PAW, 480 eV). A barrier joins r²SCAN's Fermi level to the bulk's HSE06 band edges through the electrostatic potential in that middle, with spin–orbit coupling in the valence edge. It is the named face's, and the interface energy is the mean of that face's and the opposite one's. The interface energy is against the bulk semiconductor and the strained contact, whose strain energy is the learned potential's, at the chemical potentials given, which are in the middle of any range that is left free, and against the pure element for any added atoms. That with no reservoir has each cell at the potentials that favour it least, of those that the two crystals allow. A relaxation has settled once its forces are under 0.12 eV/Å and the next step promises under 0.03 eV, or once they are under 0.35 eV/Å and two steps have gained under 0.03 eV.", "check_against_measurements": {"summary": "This method failed its comparison with measurements on such contacts. Against published electron barriers of 28 contacts on ZnO and β-Ga₂O₃, it was 0.57 eV off (root mean square), and 0.28 eV too low on average. The difference between two contacts was 0.75 eV off, which is worse than the 0.25 eV of predicting none, as it makes barriers vary with the metal far more than measured ones do. Compounds and interface energies are unchecked. That comparison came before the search was made to favour stoichiometric faces, and a rerun of most of its cases was still worse than predicting none. The calculated gaps of ZnO and β-Ga₂O₃ are only 2.50 and 4.19 eV, against a measured 3.35 (as quoted in Allen's thesis, University of Canterbury, 2008) and 4.88 (as quoted by Mock et al., Physical Review B 96, 245205, 2017), so hole barriers are probably too low. So these values are this method's, and aren't known to be a real contact's.", "properties": {}}, "notes": ["on this polar face the barrier is rough, as the potential's slope in the semiconductor's middle is followed in a straight line to the face", "every interface is clean and at 0 K; the search lets the outer 3 to 4 Å of each crystal mix, which for a reactive metal can take up most or all of the contact, as that may be only 11 Å thick", "the search is short and can miss the lowest arrangement, and the barriers have no image lowering or band bending", "the k-mesh is shifted to leave out the zone's centre, so states at a band's very edge aren't sampled; a negative barrier means that the Fermi level lies in the band, and its size is rough", "VASP supplied the band edges' small steps from the k-mesh to the true extrema, and the spin–orbit shift", "in choosing the cells, any more or less O than a stoichiometric face has was priced at whichever end of the semiconductor's range of chemical potentials favours it least", "the search could add or remove outer atoms, so the element that meets the contact needn't be the one that usually ends this face"], "caution": "Some of these results are doubtful; see the notes after them.", "electron_barrier_eV": -0.53, "hole_barrier_eV": 3.03, "hse06_band_gap_eV": 2.5, "interface_energy_J_per_m2": -3.45, "interface_energy_with_no_reservoir_J_per_m2": 0.26, "values_are": "means over the cells", "cells_without_a_result": 0, "barrier_standard_error_eV": 0.28, "barrier_standard_error_is": "from these cells' scatter", "chemical_potentials_against_the_elements_eV": {"Zn": -1.64, "O": -1.64, "Ti": -0.62, "Al": -1.86, "C": -0.93}, "cells": [{"contact_face": "(0001)", "contact_strains_percent": [5.5, 5.5], "area_angstrom2": 27.3, "formula": "C12Al3O27Ti20Zn24", "electron_barrier_eV": -0.25, "hole_barrier_eV": 2.75, "interface_energy_J_per_m2": -3.59, "rough_electron_barrier_at_the_opposite_face_eV": -0.02, "depth_of_the_deepest_atom_whose_bonding_differs_from_the_bulks_angstrom": 5.6, "k_mesh": [6, 6, 1], "largest_force_eV_per_angstrom": 0.061, "relaxation_settled": true, "thickest_mixed_layer_angstrom": 1.6, "contact_atoms": 35, "contact_atoms_over_3.6_angstrom_from_the_semiconductors": 15, "structure_from_the_learned_potential": {"lattice_angstrom": [[0.0, 5.61, 0.0], [-4.858, -2.805, 0.0], [2.73, -3.413, 41.091]], "species": ["Ti", "Ti", "Ti", "C", "C", "C", "Ti", "Ti", "Ti", "O", "O", "O", "Ti", "Zn", "Zn", "Zn", "O", "O", "O", "Zn", "Zn", "Zn", "O", "O", "O", "Zn", "Zn", "Zn", "O", "O", "O", "Zn", "Zn", "Zn", "O", "O", "O", "Zn", "Zn", "Zn", "O", "O", "O", "Zn", "Zn", "Zn", "O", "O", "O", "Zn", "Zn", "Zn", "Zn", "Zn", "O", "O", "O", "Zn", "Ti", "O", "O", "O", "Ti", "Ti", "Ti", "C", "C", "C", "Ti", "Ti", "Ti", "C", "C", "C", "Ti", "Ti", "Ti", "Al", "Al", "Al", "Ti", "Ti", "Ti", "C", "C", "C"], "cartesian_positions_angstrom": [[-4.857, -0.942, -16.827], [-3.256, 1.863, -16.828], [-1.627, -0.925, -16.829], [-1.626, 2.803, -15.625], [-3.246, -0.002, -15.558], [-0.007, -0.002, -15.556], [-1.628, 0.966, -14.521], [-0.036, 3.723, -14.521], [-3.214, 3.722, -14.523], [-0.242, 2.01, -13.239], [-3.01, 1.995, -13.239], [-1.64, 4.408, -13.24], [-1.63, 2.805, -12.259], [-1.131, 4.41, -10.074], [-0.482, 1.582, -10.072], [-3.254, 2.422, -10.074], [-1.593, 4.666, -8.16], [-0.017, 1.854, -8.162], [-3.24, 1.897, -8.161], [-3.237, 0.0, -7.597], [-1.617, 2.805, -7.453], [0.003, 5.61, -7.449], [-3.238, -0.001, -5.606], [0.001, 0.002, -5.511], [-1.62, 2.806, -5.515], [0.019, 1.882, -4.894], [-1.639, 4.685, -4.894], [-3.239, 1.846, -4.895], [0.0, 1.87, -2.929], [-1.619, 4.675, -2.929], [-3.239, 1.87, -2.929], [-3.239, 0.0, -2.296], [0.0, 0.0, -2.296], [-1.619, 2.805, -2.296], [-3.239, 0.0, -0.316], [0.0, 0.0, -0.316], [-1.619, 2.805, -0.316], [0.0, 1.87, 0.316], [-1.619, 4.675, 0.316], [-3.239, 1.87, 0.316], [0.0, 1.87, 2.296], [-1.619, 4.675, 2.296], [-3.239, 1.87, 2.296], [-3.239, 0.0, 2.929], [0.0, 0.0, 2.929], [-1.619, 2.805, 2.929], [-3.222, -0.014, 4.907], [0.017, -0.008, 4.912], [-1.659, 2.828, 4.972], [-0.016, 1.877, 5.199], [-1.612, 4.706, 5.739], [-3.255, 1.859, 5.683], [-1.214, -0.524, 8.083], [1.333, 3.859, 7.916], [-1.913, -2.326, 9.07], [-0.564, 0.692, 9.408], [0.872, 2.945, 9.486], [1.318, 0.979, 9.786], [-0.802, -3.192, 10.176], [1.079, 1.259, 11.754], [-1.898, -4.101, 11.642], [-0.56, -1.79, 11.681], [-0.515, 0.384, 12.816], [1.021, 3.097, 12.826], [-2.136, -2.473, 12.827], [1.084, -0.622, 13.942], [-2.133, -0.577, 13.936], [-0.497, 2.189, 13.991], [1.113, 1.257, 15.193], [-2.15, 1.25, 15.173], [-0.515, -1.523, 15.182], [-2.138, -2.474, 16.473], [1.104, 3.134, 16.476], [-0.517, 0.326, 16.475], [1.103, -0.609, 17.481], [-0.52, 2.198, 17.474], [-2.136, -0.607, 17.482], [1.097, 1.263, 19.728], [-0.517, -1.544, 19.728], [-2.137, 1.268, 19.729], [1.103, -0.609, 21.977], [-0.516, 2.196, 21.977], [-2.135, -0.608, 21.975], [-2.135, -2.478, 22.981], [1.103, 3.13, 22.981], [-0.518, 0.326, 22.981]]}, "structure_relaxed_in_r2scan": {"lattice_angstrom": [[0.0, 5.61, 0.0], [-4.858, -2.805, 0.0], [2.732, -3.412, 41.093]], "species": ["Ti", "Ti", "Ti", "C", "C", "C", "Ti", "Ti", "Ti", "O", "O", "O", "Ti", "Zn", "Zn", "Zn", "O", "O", "O", "Zn", "Zn", "Zn", "O", "O", "O", "Zn", "Zn", "Zn", "O", "O", "O", "Zn", "Zn", "Zn", "O", "O", "O", "Zn", "Zn", "Zn", "O", "O", "O", "Zn", "Zn", "Zn", "O", "O", "O", "Zn", "Zn", "Zn", "Zn", "Zn", "O", "O", "O", "Zn", "Ti", "O", "O", "O", "Ti", "Ti", "Ti", "C", "C", "C", "Ti", "Ti", "Ti", "C", "C", "C", "Ti", "Ti", "Ti", "Al", "Al", "Al", "Ti", "Ti", "Ti", "C", "C", "C"], "cartesian_positions_angstrom": [[-4.86, -0.938, -16.824], [-3.253, 1.871, -16.824], [-1.631, -0.929, -16.825], [-1.626, 2.805, -15.621], [-3.246, 0.001, -15.553], [-0.008, 0.0, -15.553], [-1.63, 0.966, -14.517], [-0.036, 3.728, -14.518], [-3.224, 3.728, -14.514], [-0.23, 2.011, -13.249], [-3.011, 1.994, -13.255], [-1.636, 4.412, -13.256], [-1.626, 2.808, -12.256], [-1.16, 4.399, -10.079], [-0.48, 1.623, -10.074], [-3.237, 2.388, -10.077], [-1.591, 4.662, -8.139], [-0.021, 1.849, -8.143], [-3.24, 1.896, -8.139], [-3.237, -0.002, -7.613], [-1.617, 2.804, -7.461], [0.001, 5.607, -7.46], [-3.238, -0.001, -5.598], [0.001, -0.001, -5.505], [-1.618, 2.804, -5.507], [0.02, 1.88, -4.904], [-1.638, 4.685, -4.905], [-3.238, 1.847, -4.905], [0.0, 1.87, -2.929], [-1.619, 4.675, -2.929], [-3.239, 1.87, -2.929], [-3.239, 0.0, -2.296], [0.0, 0.0, -2.296], [-1.619, 2.805, -2.296], [-3.239, 0.0, -0.316], [0.0, 0.0, -0.316], [-1.619, 2.805, -0.316], [0.0, 1.87, 0.316], [-1.619, 4.675, 0.316], [-3.239, 1.87, 0.316], [0.0, 1.87, 2.296], [-1.619, 4.675, 2.296], [-3.239, 1.87, 2.296], [-3.239, 0.0, 2.929], [0.0, 0.0, 2.929], [-1.619, 2.805, 2.929], [-3.231, -0.004, 4.892], [0.004, 0.008, 4.902], [-1.667, 2.844, 4.952], [-0.027, 1.895, 5.211], [-1.628, 4.723, 5.748], [-3.264, 1.878, 5.699], [-1.197, -0.556, 8.108], [1.382, 3.85, 7.934], [-1.906, -2.316, 9.09], [-0.57, 0.684, 9.416], [0.859, 2.932, 9.476], [1.308, 0.969, 9.776], [-0.802, -3.196, 10.189], [1.079, 1.249, 11.753], [-1.88, -4.105, 11.654], [-0.546, -1.825, 11.688], [-0.506, 0.391, 12.826], [1.029, 3.09, 12.835], [-2.141, -2.469, 12.824], [1.09, -0.629, 13.93], [-2.124, -0.581, 13.926], [-0.487, 2.182, 13.987], [1.12, 1.253, 15.201], [-2.139, 1.257, 15.174], [-0.513, -1.533, 15.182], [-2.134, -2.475, 16.474], [1.11, 3.131, 16.481], [-0.51, 0.324, 16.48], [1.111, -0.613, 17.5], [-0.51, 2.195, 17.497], [-2.127, -0.607, 17.499], [1.108, 1.258, 19.733], [-0.508, -1.547, 19.733], [-2.128, 1.265, 19.734], [1.108, -0.609, 21.968], [-0.512, 2.197, 21.971], [-2.132, -0.608, 21.97], [-2.132, -2.474, 22.982], [1.104, 3.13, 22.982], [-0.518, 0.33, 22.985]]}}, {"contact_face": "(0001)", "contact_strains_percent": [5.5, 5.5], "area_angstrom2": 63.6, "formula": "C42Al14O64Ti65Zn56", "electron_barrier_eV": -0.81, "hole_barrier_eV": 3.31, "interface_energy_J_per_m2": -3.3, "rough_electron_barrier_at_the_opposite_face_eV": -0.37, "depth_of_the_deepest_atom_whose_bonding_differs_from_the_bulks_angstrom": 5.7, "k_mesh": [4, 4, 1], "largest_force_eV_per_angstrom": 0.096, "relaxation_settled": true, "thickest_mixed_layer_angstrom": 1.7, "contact_atoms": 121, "contact_atoms_over_3.6_angstrom_from_the_semiconductors": 84, "structure_from_the_learned_potential": {"lattice_angstrom": [[-1.619, 8.415, 0.0], [-6.478, -5.61, 0.0], [-1.622, -0.628, 47.064]], "species": ["Ti", "Ti", "Ti", "Ti", "Ti", "Ti", "Ti", "C", "C", "C", "C", "C", "C", "C", "Ti", "Ti", "Ti", "Ti", "Ti", "Ti", "Ti", "O", "O", "Zn", "O", "O", "O", "O", "O", "O", "Ti", "Zn", "Zn", "Zn", "Zn", "Zn", "Zn", "O", "O", "O", "O", "O", "O", "O", "Zn", "Zn", "Zn", "Zn", "Zn", "Zn", "Zn", "O", "O", "O", "O", "O", "O", "O", "Zn", "Zn", "Zn", "Zn", "Zn", "Zn", "Zn", "O", "O", "O", "O", "O", "O", "O", "Zn", "Zn", "Zn", "Zn", "Zn", "Zn", "Zn", "O", "O", "O", "O", "O", "O", "O", "Zn", "Zn", "Zn", "Zn", "Zn", "Zn", "Zn", "O", "O", "O", "O", "O", "O", "O", "Zn", "Zn", "Zn", "Zn", "Zn", "Zn", "Zn", "O", "O", "O", "O", "O", "O", "O", "Zn", "Zn", "Zn", "Zn", "Zn", "Zn", "Zn", "Zn", "O", "Zn", "Zn", "Zn", "O", "O", "O", "O", "O", "O", "Zn", "Zn", "Zn", "Ti", "O", "O", "O", "O", "O", "O", "O", "Ti", "Ti", "Ti", "Ti", "Ti", "Ti", "Ti", "C", "C", "C", "C", "C", "C", "C", "Ti", "Ti", "Ti", "Ti", "Ti", "Ti", "Ti", "C", "C", "C", "C", "C", "C", "C", "Ti", "Ti", "Ti", "Ti", "Ti", "Ti", "Ti", "Al", "Al", "Al", "Al", "Al", "Al", "Al", "Ti", "Ti", "Ti", "Ti", "Ti", "Ti", "Ti", "C", "C", "C", "C", "C", "C", "C", "Ti", "Ti", "Ti", "Ti", "Ti", "Ti", "Ti", "C", "C", "C", "C", "C", "C", "C", "Ti", "Ti", "Ti", "Ti", "Ti", "Ti", "Ti", "Al", "Al", "Al", "Al", "Al", "Al", "Al", "Ti", "Ti", "Ti", "Ti", "Ti", "Ti", "Ti", "C", "C", "C", "C", "C", "C", "C"], "cartesian_positions_angstrom": [[-2.559, -0.199, -15.409], [-6.055, -4.57, -15.386], [-2.119, 3.046, -15.314], [-1.652, 6.263, -15.324], [-5.114, 1.873, -15.289], [-5.595, -1.385, -15.312], [-4.698, 5.032, -15.309], [-1.399, 1.329, -14.148], [-4.46, 0.064, -14.054], [-3.487, 6.485, -14.067], [-6.952, 2.085, -14.0], [-4.924, -3.078, -14.038], [-7.433, -1.07, -13.987], [-3.995, 3.306, -13.889], [-3.156, 1.307, -13.115], [-2.825, 4.819, -13.106], [-6.247, 0.367, -13.063], [-0.757, -0.287, -13.032], [-6.708, -2.88, -12.992], [-6.081, 3.646, -12.979], [-3.593, -1.546, -12.979], [-2.468, -0.156, -11.972], [-6.241, -4.509, -11.952], [-3.773, 2.969, -11.447], [-3.259, 4.864, -11.213], [-5.612, 0.543, -11.126], [-6.882, -2.037, -11.016], [-1.644, 6.936, -10.815], [-4.056, -2.152, -11.241], [-5.668, 3.379, -10.933], [-6.48, 1.877, -10.239], [-1.63, 4.873, -10.193], [-5.265, -1.156, -10.169], [-0.43, 1.803, -10.101], [-1.5, -0.408, -10.017], [-4.873, 5.06, -10.044], [-2.838, 1.568, -9.908], [-6.468, 1.87, -8.351], [-1.608, 4.682, -8.259], [-4.896, -0.944, -8.274], [-4.842, 4.707, -8.185], [-6.405, -3.709, -8.149], [-1.627, -1.008, -8.119], [-3.265, 1.849, -8.026], [-0.046, 0.034, -7.512], [-1.593, 2.815, -7.504], [-4.85, 2.847, -7.512], [-3.268, -0.068, -7.501], [-6.482, -0.03, -7.516], [-4.841, -2.778, -7.467], [-3.197, 5.578, -7.464], [-4.853, -2.794, -5.532], [-6.477, 0.014, -5.59], [-3.246, -0.012, -5.547], [-4.878, 2.81, -5.57], [0.007, -0.005, -5.574], [-1.612, 2.812, -5.554], [-3.229, 5.593, -5.528], [-6.477, -3.744, -4.891], [-1.606, 4.67, -4.88], [-4.864, -0.926, -4.879], [-6.481, 1.873, -4.884], [-1.62, -0.939, -4.893], [-3.243, 1.868, -4.908], [-4.859, 4.672, -4.881], [-6.478, -3.74, -2.929], [-1.619, 4.675, -2.929], [-4.858, -0.935, -2.929], [-6.478, 1.87, -2.929], [-1.619, -0.935, -2.929], [-3.239, 1.87, -2.929], [-4.858, 4.675, -2.929], [-4.858, -2.805, -2.296], [-6.478, 0.0, -2.296], [-3.239, 0.0, -2.296], [-4.858, 2.805, -2.296], [0.0, 0.0, -2.296], [-1.619, 2.805, -2.296], [-3.239, 5.61, -2.296], [-4.858, -2.805, -0.316], [-6.478, 0.0, -0.316], [-3.239, 0.0, -0.316], [-4.858, 2.805, -0.316], [0.0, 0.0, -0.316], [-1.619, 2.805, -0.316], [-3.239, 5.61, -0.316], [-6.478, -3.74, 0.316], [-1.619, 4.675, 0.316], [-4.858, -0.935, 0.316], [-6.478, 1.87, 0.316], [-1.619, -0.935, 0.316], [-3.239, 1.87, 0.316], [-4.858, 4.675, 0.316], [-6.478, -3.74, 2.296], [-1.619, 4.675, 2.296], [-4.858, -0.935, 2.296], [-6.478, 1.87, 2.296], [-1.619, -0.935, 2.296], [-3.239, 1.87, 2.296], [-4.858, 4.675, 2.296], [-4.858, -2.805, 2.929], [-6.478, 0.0, 2.929], [-3.239, 0.0, 2.929], [-4.858, 2.805, 2.929], [0.0, 0.0, 2.929], [-1.619, 2.805, 2.929], [-3.239, 5.61, 2.929], [-4.844, -2.822, 4.921], [-6.421, 0.042, 4.905], [-3.29, -0.023, 4.95], [-4.832, 2.805, 4.947], [-0.022, -0.084, 4.923], [-1.603, 2.835, 5.057], [-3.314, 5.648, 4.898], [-6.375, -3.856, 5.434], [-1.634, 4.896, 5.36], [-4.898, -0.981, 5.591], [-6.454, 1.888, 5.567], [-1.677, -0.928, 5.576], [-3.278, 1.812, 5.519], [-4.86, 4.664, 5.577], [-1.397, 3.063, 7.149], [-6.461, 1.974, 7.548], [-0.084, -0.085, 8.192], [-4.81, 2.792, 8.207], [-6.521, 0.112, 8.296], [-1.727, -0.991, 7.559], [-5.09, -1.095, 7.577], [-4.845, 4.632, 7.557], [-6.511, -3.831, 7.493], [-1.614, 4.907, 7.403], [-3.044, 1.81, 7.635], [-3.256, 5.554, 8.236], [-3.416, -0.41, 8.296], [-4.909, -2.989, 8.316], [-2.089, 2.004, 9.38], [-1.155, 0.47, 9.984], [-7.472, -2.259, 9.99], [-3.831, 2.504, 10.078], [-4.709, -3.917, 10.106], [-3.262, 5.611, 10.18], [-4.1, -0.721, 10.149], [-6.77, 1.017, 10.108], [-2.077, 6.952, 11.279], [-5.972, -0.403, 11.316], [-5.616, 2.75, 11.298], [-3.505, -2.496, 11.284], [-6.406, -3.732, 11.313], [-2.663, 3.951, 11.347], [-3.089, 0.586, 11.39], [-4.918, 0.968, 12.426], [-7.891, -0.262, 12.41], [-5.811, -5.469, 12.373], [-4.458, 4.164, 12.42], [-5.358, -2.236, 12.381], [-2.318, -1.086, 12.426], [-1.895, 2.138, 12.385], [-1.184, 0.414, 13.62], [-3.733, 2.412, 13.646], [-7.216, -2.0, 13.611], [-3.289, 5.63, 13.652], [-4.656, -3.985, 13.649], [-4.189, -0.8, 13.655], [-6.746, 1.23, 13.648], [-6.516, -3.726, 14.918], [-3.509, -2.523, 14.931], [-6.052, -0.524, 14.923], [-2.114, 7.097, 14.927], [-3.039, 0.682, 14.924], [-5.588, 2.686, 14.928], [-2.578, 3.881, 14.926], [-5.822, -5.46, 15.928], [-4.431, 4.152, 15.931], [-5.363, -2.255, 15.925], [-7.9, -0.258, 15.923], [-2.347, -1.05, 15.93], [-4.894, 0.946, 15.926], [-1.884, 2.148, 15.929], [-4.667, -3.992, 18.178], [-3.272, 5.623, 18.178], [-4.204, -0.789, 18.178], [-6.747, 1.211, 18.178], [-1.192, 0.414, 18.179], [-3.737, 2.414, 18.178], [-7.209, -1.99, 18.178], [-5.823, -5.471, 20.423], [-4.435, 4.145, 20.422], [-5.36, -2.265, 20.423], [-1.428, 5.347, 20.424], [-2.353, -1.063, 20.422], [-4.898, 0.939, 20.423], [-1.89, 2.142, 20.423], [-6.517, -3.735, 21.438], [-3.509, -2.533, 21.437], [-6.054, -0.529, 21.438], [-2.121, 7.084, 21.438], [-3.046, 0.672, 21.438], [-5.591, 2.676, 21.437], [-2.584, 3.878, 21.437], [-4.665, -4.001, 22.698], [-3.278, 5.616, 22.698], [-4.201, -0.796, 22.699], [-6.748, 1.208, 22.697], [-1.195, 0.406, 22.699], [-3.739, 2.409, 22.697], [-7.21, -1.999, 22.698], [-5.822, -5.471, 23.962], [-4.434, 4.146, 23.961], [-5.358, -2.266, 23.963], [-7.904, -0.262, 23.96], [-2.352, -1.063, 23.965], [-4.895, 0.94, 23.962], [-1.889, 2.141, 23.963], [-6.516, -3.736, 24.977], [-3.509, -2.535, 24.977], [-6.054, -0.53, 24.973], [-2.12, 7.082, 24.976], [-3.046, 0.672, 24.979], [-5.59, 2.675, 24.972], [-2.583, 3.878, 24.972], [-4.662, -4.012, 27.223], [-3.269, 5.602, 27.222], [-4.218, -0.796, 27.224], [-6.741, 1.206, 27.224], [-1.188, 0.407, 27.222], [-3.746, 2.423, 27.224], [-7.216, -1.985, 27.224], [-6.513, -3.728, 29.459], [-3.507, -2.553, 29.459], [-6.065, -0.52, 29.475], [-2.11, 7.077, 29.462], [-3.055, 0.687, 29.454], [-5.587, 2.681, 29.478], [-2.589, 3.886, 29.476], [-5.817, -5.469, 30.494], [-4.438, 4.143, 30.505], [-5.363, -2.276, 30.483], [-7.902, -0.255, 30.498], [-2.345, -1.068, 30.456], [-4.903, 0.949, 30.493], [-1.895, 2.153, 30.478]]}, "structure_relaxed_in_r2scan": {"lattice_angstrom": [[-1.619, 8.415, 0.0], [-6.478, -5.61, 0.0], [-1.631, -0.62, 47.1]], "species": ["Ti", "Ti", "Ti", "Ti", "Ti", "Ti", "Ti", "C", "C", "C", "C", "C", "C", "C", "Ti", "Ti", "Ti", "Ti", "Ti", "Ti", "Ti", "O", "O", "Zn", "O", "O", "O", "O", "O", "O", "Ti", "Zn", "Zn", "Zn", "Zn", "Zn", "Zn", "O", "O", "O", "O", "O", "O", "O", "Zn", "Zn", "Zn", "Zn", "Zn", "Zn", "Zn", "O", "O", "O", "O", "O", "O", "O", "Zn", "Zn", "Zn", "Zn", "Zn", "Zn", "Zn", "O", "O", "O", "O", "O", "O", "O", "Zn", "Zn", "Zn", "Zn", "Zn", "Zn", "Zn", "O", "O", "O", "O", "O", "O", "O", "Zn", "Zn", "Zn", "Zn", "Zn", "Zn", "Zn", "O", "O", "O", "O", "O", "O", "O", "Zn", "Zn", "Zn", "Zn", "Zn", "Zn", "Zn", "O", "O", "O", "O", "O", "O", "O", "Zn", "Zn", "Zn", "Zn", "Zn", "Zn", "Zn", "Zn", "O", "Zn", "Zn", "Zn", "O", "O", "O", "O", "O", "O", "Zn", "Zn", "Zn", "Ti", "O", "O", "O", "O", "O", "O", "O", "Ti", "Ti", "Ti", "Ti", "Ti", "Ti", "Ti", "C", "C", "C", "C", "C", "C", "C", "Ti", "Ti", "Ti", "Ti", "Ti", "Ti", "Ti", "C", "C", "C", "C", "C", "C", "C", "Ti", "Ti", "Ti", "Ti", "Ti", "Ti", "Ti", "Al", "Al", "Al", "Al", "Al", "Al", "Al", "Ti", "Ti", "Ti", "Ti", "Ti", "Ti", "Ti", "C", "C", "C", "C", "C", "C", "C", "Ti", "Ti", "Ti", "Ti", "Ti", "Ti", "Ti", "C", "C", "C", "C", "C", "C", "C", "Ti", "Ti", "Ti", "Ti", "Ti", "Ti", "Ti", "Al", "Al", "Al", "Al", "Al", "Al", "Al", "Ti", "Ti", "Ti", "Ti", "Ti", "Ti", "Ti", "C", "C", "C", "C", "C", "C", "C"], "cartesian_positions_angstrom": [[-2.557, -0.212, -15.409], [-6.054, -4.585, -15.384], [-2.101, 3.025, -15.305], [-1.633, 6.27, -15.32], [-5.108, 1.865, -15.286], [-5.564, -1.387, -15.301], [-4.698, 5.025, -15.284], [-1.397, 1.308, -14.154], [-4.427, 0.051, -14.076], [-3.477, 6.492, -14.087], [-6.957, 2.092, -14.02], [-4.924, -3.096, -14.04], [-7.412, -1.07, -13.996], [-3.971, 3.297, -13.861], [-3.155, 1.303, -13.105], [-2.794, 4.835, -13.101], [-6.228, 0.376, -13.077], [-0.757, -0.29, -13.052], [-6.706, -2.89, -13.004], [-6.074, 3.64, -12.973], [-3.579, -1.554, -12.996], [-2.443, -0.176, -11.966], [-6.237, -4.507, -11.938], [-3.762, 3.022, -11.48], [-3.251, 4.895, -11.211], [-5.603, 0.561, -11.155], [-6.882, -2.014, -11.02], [-1.649, 6.95, -10.764], [-4.062, -2.166, -11.24], [-5.647, 3.36, -10.919], [-6.479, 1.874, -10.231], [-1.631, 4.881, -10.185], [-5.261, -1.149, -10.19], [-0.436, 1.812, -10.149], [-1.567, -0.44, -10.072], [-4.882, 5.061, -10.035], [-2.856, 1.595, -9.928], [-6.464, 1.869, -8.344], [-1.61, 4.676, -8.254], [-4.904, -0.937, -8.286], [-4.849, 4.709, -8.177], [-6.415, -3.717, -8.189], [-1.642, -1.003, -8.145], [-3.279, 1.85, -8.029], [-0.062, 0.031, -7.532], [-1.595, 2.802, -7.518], [-4.858, 2.85, -7.508], [-3.272, -0.065, -7.503], [-6.483, -0.028, -7.512], [-4.855, -2.774, -7.481], [-3.2, 5.582, -7.472], [-4.86, -2.792, -5.537], [-6.482, 0.015, -5.582], [-3.249, -0.01, -5.546], [-4.882, 2.813, -5.561], [-0.002, -0.001, -5.585], [-1.616, 2.808, -5.561], [-3.232, 5.597, -5.527], [-6.48, -3.743, -4.897], [-1.611, 4.668, -4.887], [-4.867, -0.924, -4.884], [-6.49, 1.878, -4.891], [-1.622, -0.937, -4.898], [-3.247, 1.872, -4.912], [-4.863, 4.678, -4.887], [-6.478, -3.74, -2.929], [-1.619, 4.675, -2.929], [-4.858, -0.935, -2.929], [-6.478, 1.87, -2.929], [-1.619, -0.935, -2.929], [-3.239, 1.87, -2.929], [-4.858, 4.675, -2.929], [-4.858, -2.805, -2.296], [-6.478, 0.0, -2.296], [-3.239, 0.0, -2.296], [-4.858, 2.805, -2.296], [0.0, 0.0, -2.296], [-1.619, 2.805, -2.296], [-3.239, 5.61, -2.296], [-4.858, -2.805, -0.316], [-6.478, 0.0, -0.316], [-3.239, 0.0, -0.316], [-4.858, 2.805, -0.316], [0.0, 0.0, -0.316], [-1.619, 2.805, -0.316], [-3.239, 5.61, -0.316], [-6.478, -3.74, 0.316], [-1.619, 4.675, 0.316], [-4.858, -0.935, 0.316], [-6.478, 1.87, 0.316], [-1.619, -0.935, 0.316], [-3.239, 1.87, 0.316], [-4.858, 4.675, 0.316], [-6.478, -3.74, 2.296], [-1.619, 4.675, 2.296], [-4.858, -0.935, 2.296], [-6.478, 1.87, 2.296], [-1.619, -0.935, 2.296], [-3.239, 1.87, 2.296], [-4.858, 4.675, 2.296], [-4.858, -2.805, 2.929], [-6.478, 0.0, 2.929], [-3.239, 0.0, 2.929], [-4.858, 2.805, 2.929], [0.0, 0.0, 2.929], [-1.619, 2.805, 2.929], [-3.239, 5.61, 2.929], [-4.844, -2.824, 4.913], [-6.42, 0.048, 4.896], [-3.297, -0.021, 4.941], [-4.831, 2.807, 4.938], [-0.026, -0.084, 4.917], [-1.602, 2.847, 5.064], [-3.321, 5.654, 4.888], [-6.377, -3.854, 5.444], [-1.637, 4.912, 5.362], [-4.904, -0.983, 5.596], [-6.451, 1.894, 5.573], [-1.684, -0.923, 5.586], [-3.275, 1.812, 5.531], [-4.858, 4.666, 5.584], [-1.391, 3.083, 7.168], [-6.462, 1.989, 7.552], [-0.09, -0.085, 8.187], [-4.802, 2.794, 8.218], [-6.526, 0.129, 8.293], [-1.743, -0.982, 7.562], [-5.103, -1.104, 7.58], [-4.842, 4.632, 7.557], [-6.516, -3.831, 7.499], [-1.624, 4.93, 7.394], [-3.061, 1.766, 7.639], [-3.264, 5.571, 8.244], [-3.443, -0.375, 8.284], [-4.904, -3.0, 8.31], [-2.078, 1.976, 9.38], [-1.096, 0.447, 9.964], [-7.495, -2.262, 9.974], [-3.829, 2.533, 10.046], [-4.708, -3.882, 10.107], [-3.245, 5.614, 10.185], [-4.085, -0.709, 10.153], [-6.761, 0.988, 10.103], [-2.093, 6.962, 11.275], [-5.989, -0.408, 11.318], [-5.585, 2.74, 11.305], [-3.506, -2.518, 11.304], [-6.384, -3.743, 11.317], [-2.644, 3.969, 11.346], [-3.096, 0.554, 11.382], [-4.916, 0.958, 12.408], [-7.894, -0.259, 12.4], [-5.796, -5.469, 12.364], [-4.446, 4.159, 12.404], [-5.347, -2.242, 12.378], [-2.317, -1.095, 12.413], [-1.899, 2.125, 12.363], [-1.174, 0.413, 13.609], [-3.733, 2.41, 13.628], [-7.206, -2.001, 13.602], [-3.285, 5.629, 13.651], [-4.657, -3.992, 13.648], [-4.196, -0.806, 13.649], [-6.746, 1.233, 13.634], [-6.513, -3.728, 14.906], [-3.51, -2.526, 14.928], [-6.051, -0.528, 14.92], [-2.114, 7.094, 14.919], [-3.043, 0.679, 14.916], [-5.588, 2.683, 14.918], [-2.58, 3.883, 14.915], [-5.821, -5.463, 15.931], [-4.428, 4.148, 15.935], [-5.364, -2.257, 15.93], [-7.894, -0.261, 15.926], [-2.342, -1.049, 15.934], [-4.893, 0.949, 15.93], [-1.884, 2.148, 15.918], [-4.661, -4.001, 18.171], [-3.265, 5.612, 18.17], [-4.196, -0.791, 18.171], [-6.741, 1.214, 18.168], [-1.192, 0.42, 18.17], [-3.729, 2.408, 18.171], [-7.211, -1.999, 18.17], [-5.82, -5.464, 20.416], [-4.431, 4.151, 20.416], [-5.357, -2.26, 20.415], [-1.424, 5.352, 20.416], [-2.349, -1.058, 20.415], [-4.894, 0.946, 20.417], [-1.887, 2.147, 20.419], [-6.517, -3.731, 21.433], [-3.509, -2.529, 21.431], [-6.054, -0.526, 21.431], [-2.122, 7.088, 21.431], [-3.047, 0.676, 21.433], [-5.592, 2.68, 21.431], [-2.584, 3.882, 21.433], [-4.664, -4.0, 22.705], [-3.277, 5.617, 22.706], [-4.201, -0.796, 22.706], [-6.747, 1.208, 22.705], [-1.195, 0.406, 22.707], [-3.739, 2.41, 22.706], [-7.208, -1.997, 22.705], [-5.82, -5.472, 23.978], [-4.431, 4.145, 23.977], [-5.355, -2.266, 23.98], [-7.901, -0.263, 23.977], [-2.349, -1.065, 23.982], [-4.893, 0.938, 23.979], [-1.886, 2.14, 23.98], [-6.516, -3.739, 24.995], [-3.509, -2.539, 24.998], [-6.054, -0.534, 24.995], [-2.12, 7.079, 24.997], [-3.048, 0.668, 24.999], [-5.592, 2.672, 24.992], [-2.584, 3.875, 24.992], [-4.665, -4.01, 27.244], [-3.272, 5.601, 27.246], [-4.221, -0.797, 27.245], [-6.74, 1.216, 27.246], [-1.188, 0.418, 27.242], [-3.75, 2.434, 27.244], [-7.217, -1.99, 27.247], [-6.518, -3.732, 29.489], [-3.506, -2.559, 29.483], [-6.067, -0.524, 29.496], [-2.107, 7.076, 29.488], [-3.055, 0.678, 29.47], [-5.587, 2.676, 29.515], [-2.583, 3.877, 29.508], [-5.816, -5.469, 30.524], [-4.432, 4.136, 30.528], [-5.359, -2.276, 30.506], [-7.9, -0.26, 30.52], [-2.344, -1.068, 30.477], [-4.901, 0.946, 30.511], [-1.894, 2.151, 30.504]]}}], "notes_on_the_results": {"notes": ["in cells 1 and 2 one or more of the contact's atoms have at least four O neighbours, as in their oxide, which the mixed layer's thickness can miss; the barrier is that of this reacted interface", "in cells 1 and 2 the two interfaces together hold much more O than the semiconductor's formula gives, as the search could add and remove atoms; a real contact with less O to draw on could have another barrier", "at electron barriers under 0.37 eV the Fermi level is inside r²SCAN's own conduction band, whose electrons may hold the barrier up", "in all of its cells the two crystals have mixed, so the interface isn't abrupt: the barrier there is that of the mixed layer found, and not of the contact's own crystal and face, and the interface energy includes the heat of that reaction, as far as this thin cell and short search let it go", "the search could add or remove atoms at the chemical potentials given, as if from a reservoir, and the interface energy includes what that gained; had the two crystals been their only source, with pure elements left over, the same cells would give 0.26 J/m², or less if those elements reacted in turn"]}, "run_times": ["structure search with the learned potential PET-MAD, 3 runs (86 to 276 atoms): 681 to 1,452 s each on 16 vCPUs (AMD EPYC, Intel Xeon).", "r²SCAN relaxation in our DFT code, 2 runs (86 to 241 atoms): 147 to 300 s each on 16 vCPUs (AMD EPYC, Intel Xeon).", "r²SCAN single point in our DFT code (86 atoms): 283 s on 16 vCPUs (Intel Xeon).", "r²SCAN single point in our DFT code (241 atoms): 397 s on 60 vCPUs (Intel Xeon)."]}